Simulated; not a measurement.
{"formula": "Ag3Ni2F7", "space_group": "I4/mmm", "property": "band gap", "method": {"name": "HSE06, without phonons or spin–orbit coupling", "program": "dft", "known_error": "In our tests on 44 magnetic insulators of 3d metals, HSE06 missed the measured gap, mostly an edge of absorption, by 0.7 eV on average, and was usually too wide."}, "notes": ["Whether the gap is direct is judged in the zone of the magnetic cell, which is twice as large as the crystal's primitive cell and folds its bands.", "Excitations within a partly filled d shell can absorb light far below this gap.", "The remaining notes are on the crystal's structure and ground state.", "r²SCAN+U can choose the wrong magnetic order, or give one to a crystal that really has none."], "values": {"band_gap_eV": 3.31, "gap_type": "indirect", "least_direct_gap_eV": 3.48, "sizes_of_the_largest_moments_within_atomic_spheres_μB": {"Ni": 1.74}}, "structure": {"cell": {"a": 3.945, "c": 19.953}, "sites": [["Ag", "2a", 0, 0, 0], ["Ag", "4e", 0, 0, 0.1868], ["Ni", "4e", 0, 0, 0.4003], ["F", "2b", 0, 0, 0.5], ["F", "4e", 0, 0, 0.3011], ["F", "8g", 0, 0.5, 0.0971]], "relaxed_in": "r²SCAN+U (U = 2.4 eV on Ni)", "starting_structure": "a calculated one from the Alexandria database"}, "ground_state": {"method": "r²SCAN+U", "program": "dft", "energy_above_hull_meV_per_atom": 33, "band_gap_eV": 1.88, "magnetic_order": "antiferromagnetic"}, "run_times": {"this_property": ["HSE06 single point with band energies (24 atoms, 24 k-points, bands at 2 k-points, spin-polarised): 1.8 min on 16 vCPUs (AMD EPYC)."]}}